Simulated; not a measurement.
{"formula": "CsBa2SnS4Cl", "space_group": "P2_1/c", "property": "relaxed structure and formation energy", "method": {"name": "r²SCAN+rVV10", "program": "dft", "known_error": "On compounds with a large volume per atom in our tests, it missed measured formation enthalpies by 0.06 eV per atom and volumes by 1.7% on average. Its competing phases and elements may have used any of our builds. Put on one zero, their energies agreed within 0.13 meV per atom in nine of ten, but about one magnetic run in fifty ended in another state."}, "notes": ["A learned potential took the relaxation's first steps, and DFT finished it. No distortion of lower symmetry was looked for, except any that an order of spins or orbitals brings, so the crystal may be unstable against one.", "The values with spin–orbit coupling rest on a further run, with no atom moved. All the others leave it out.", "The hull is built from a list of measured and predicted phases of these elements, in the same method. Most of those were relaxed by a learned potential and then loosely by DFT, which in a few left the potential's cell as it was.", "A label such as Ba1 counts that element's sites, in the structure's order.", "Our list of phases has no other structure of this formula, so none was compared.", "The gap in r²SCAN+rVV10 is typically 20 to 30% too narrow, by our tests."], "structure": {"cell": {"a": 9.986, "b": 8.824, "c": 12.534, "beta": 90.74}, "sites": [["Cs", "4e", 0.0214, 0.0844, 0.328], ["Ba", "4e", 0.2473, 0.6032, 0.4769], ["Ba", "4e", 0.4798, 0.0936, 0.3219], ["Sn", "4e", 0.2576, 0.1883, 0.5995], ["S", "4e", 0.06, 0.1746, 0.0582], ["S", "4e", 0.2809, 0.1279, 0.7852], ["S", "4e", 0.2828, 0.5387, 0.9991], ["S", "4e", 0.4466, 0.1585, 0.0619], ["Cl", "4e", 0.2832, 0.6713, 0.7262]], "relaxed_in": "r²SCAN+rVV10", "before_relaxation": {"source": "a measured one from the Crystallography Open Database", "space_group": "P2_1/c", "cell": {"a": 9.946, "b": 8.793, "c": 12.532, "beta": 90.75}, "sites": [["Cs", "4e", 0.0214, 0.0842, 0.3283], ["Ba", "4e", 0.2477, 0.602, 0.4766], ["Ba", "4e", 0.4796, 0.0921, 0.3224], ["Sn", "4e", 0.2576, 0.1886, 0.5996], ["S", "4e", 0.0596, 0.1749, 0.0592], ["S", "4e", 0.2813, 0.1278, 0.7847], ["S", "4e", 0.2826, 0.5386, 0.9997], ["S", "4e", 0.4465, 0.1598, 0.0626], ["Cl", "4e", 0.2836, 0.6718, 0.726]]}}, "values": {"formation_energy_eV_per_atom": -1.866, "energy_above_hull_meV_per_atom": 0, "cohesive_energy_eV_per_atom": 4.35, "band_gap_eV": 3.14, "gap_is_direct": false, "least_direct_gap_eV": 3.15, "density_g_per_cm3": 4.15, "volume_Å3_per_atom": 30.68, "magnetic_order": "none", "formation_energy_with_spin_orbit_eV_per_atom": -1.865, "band_gap_with_spin_orbit_eV": 3.11, "least_direct_gap_with_spin_orbit_eV": 3.12, "dimensions_of_bonding": 3, "is_polar": false, "nearest_neighbours_Å": {"Sn–S": 2.37, "Ba–S": 3.14, "Ba–Cl": 3.2, "Cs–S": 3.5}, "neighbours": {"Cs": "7 S at 3.50 to 3.97 Å, 2 Cl at 3.69 and 3.78 Å and 1 Sn at 3.80 Å", "Ba1": "6 S at 3.14 to 3.26 Å and 2 Cl at 3.20 and 3.74 Å", "Ba2": "6 S at 3.19 to 3.74 Å, 2 Cl at 3.21 and 3.27 Å and 1 Sn at 3.74 Å [1 more S at 4.17 Å]", "Sn": "4 S (2 at 2.37, 1 at 2.38 and 1 at 2.40 Å) [SnS₄ tetrahedron, angles 105 to 114°]", "S1": "1 Sn at 2.37 Å, 2 Ba at 3.16 and 3.26 Å and 3 Cs (1 at 3.50, 1 at 3.60 and 1 at 3.97 Å)", "S2 and S3": "1 Sn at 2.38 to 2.40 Å, 3 Ba at 3.17 to 3.38 Å and 2 Cs at 3.53 to 3.81 Å", "S4": "1 Sn at 2.37 Å and 4 Ba (3 at 3.14 to 3.32 and 1 at 3.74 Å)", "Cl": "4 Ba (3 at 3.20 to 3.27 and 1 at 3.74 Å) and 2 Cs at 3.69 and 3.78 Å"}, "lowest_mixture_of_other_formulas": [{"formula": "Ba2SnS4", "space_group": "P2_1/c", "share_of_atoms": 0.778, "formation_energy_eV_per_atom": -1.707, "structure_is_from": "the Materials Project"}, {"formula": "CsCl", "space_group": "Pm-3m", "share_of_atoms": 0.222, "formation_energy_eV_per_atom": -2.341, "structure_is_from": "the Materials Project"}], "energy_above_that_mixture_meV_per_atom": -18}, "measured": ["Measured at 153 K: a = 9.946 Å, b = 8.793 Å, c = 12.532 Å and β = 90.75° (Li et al., Journal of Solid State Chemistry, 2015; COD 1561913). The relaxed volume is 0.8% larger. In the measured cell, the relaxed fractional coordinates put every atom within 0.02 Å of its measured place.", "Measured on CsBa2SnS4Cl (α, monoclinic): band gap 2.6 eV.", "Measured on CsBa2SnS4Cl (β, tetragonal): density 4.438 g/cm³ (X-ray density).", "Measured on CsBa2SnS4Cl (α, monoclinic): density 4.17 g/cm³ (X-ray density).", "Measured on CsBa2SnS4Cl (α, monoclinic): density 4.182 g/cm³ (X-ray density).", "Measured: volume 30.44 Å³/atom (153 K, diffraction)."], "notes_on_the_results": {"notes": ["Through its 6 S and 2 Cl, Ba1 shares faces with 2 Ba, edges with 5 Ba and 1 Sn, and corners with 2 Ba and 4 Sn. Through its 6 S and 2 Cl, Ba2 shares faces with 2 Ba, edges with 6 Ba and 3 Sn, and corners with 2 Ba. Through its 4 S, Sn shares edges with 4 Ba, and corners with 4 Ba. That count leaves out Cs.", "The formation energy is relative to bcc Cs, bcc Ba, grey Sn, orthorhombic S₈ and Cl₂ molecules.", "The relaxed crystal is itself among the listed phases, one from the Materials Project, and the Materials Project or the COD lists a sample in its space group.", "No moments survive from a start with parallel spins.", "The band gap is indirect, from Γ to a point near k = (0.01, 0.44, 0.07). The least direct gap lies at Γ. Here k is in the reciprocal axes of the conventional cell."]}, "run_times": {"relaxation_and_ground_state": ["The learned potential PET-MAD, first guess at the structure, which DFT may not use (36 atoms): 11 s on 4 vCPUs (Intel Xeon).", "r²SCAN+rVV10 single point, 3 runs (36 atoms): from 8 s (8 k-points) to 19 s (12 k-points, spin-polarised) on 16 vCPUs (AMD EPYC), summing to 39 s.", "r²SCAN+rVV10 relaxation (36 atoms, 12 k-points, 5 steps): 15 s on 16 vCPUs (AMD EPYC).", "r²SCAN+rVV10 single point with band energies, 4 runs (36 atoms, 12 k-points): from 23 s (bands at 29 k-points) to 39 s (bands at 55 k-points) on 16 vCPUs (AMD EPYC), summing to 1.9 min.", "r²SCAN+rVV10+SOC single point with band energies (36 atoms, 8 k-points, bands at 12 k-points): 34 s on 16 vCPUs (AMD EPYC).", "Together these used 55 vCPU-minutes."]}}